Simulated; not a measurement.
{"formula": "Pt2PdIn", "space_group": "P4/mmm", "property": "Bader charges", "method": {"name": "r²SCAN, with Bader's analysis of the density", "program": "our DFT code", "known_error": "In our tests on over 100 crystals, our DFT code's and VASP's mean charges of an element differed by 0.01 e in the median, and by about 0.3 e at most, in perchlorates, where our DFT code's match a calculation with all the electrons."}, "notes": ["A Bader charge is not an oxidation state: in a salt it's usually smaller, and in an alloy it also counts how the atoms share the space.", "Our own script averages the atoms' charges, and gives any maximum of the density on a bond between two like atoms of a non-metal or metalloid to those atoms.", "Electrons between the atoms, as in an electride, count as an atom's unless the density has a maximum there.", "The values leave out spin–orbit coupling."], "structure": {"cell": {"a": 3.988, "c": 4.052}, "sites": [["Pt", "2e", 0, 0.5, 0.5], ["Pd", "1a", 0, 0, 0], ["In", "1c", 0.5, 0.5, 0]], "relaxed_in": "r²SCAN", "starting_structure": "a calculated one from the Alexandria database"}, "values": {"mean_charges_e": {"Pt": -0.47, "Pd": -0.12, "In": 1.06}, "mean_basin_volumes_Å3": {"Pt": 17.9, "Pd": 15.3, "In": 13.3}}, "ground_state": {"method": "r²SCAN", "program": "our DFT code", "energy_above_hull_meV_per_atom": 5, "magnetic_order": "none"}, "run_times": {"this_property": ["Our DFT code, r²SCAN single point with Bader charges (4 atoms, 3,168 k-points): 17 s on 4 vCPUs (AMD EPYC)."]}}